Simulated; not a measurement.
{"formula": "ZnCo2S4", "space_group": "Fd-3m", "property": "relaxed structure and formation energy", "method": {"name": "r²SCAN", "program": "dft", "known_error": "On compounds other than oxides and halides in our tests, it missed measured formation enthalpies by 0.06 eV per atom and volumes by 1.6% on average. Its competing phases and elements may have used any of our builds. Put on one zero, their energies agreed within 0.13 meV per atom in nine of ten, but about one magnetic run in fifty ended in another state."}, "notes": ["A learned potential took the relaxation's first steps, and DFT finished it. No distortion of lower symmetry was looked for, except any that an order of spins or orbitals brings, so the crystal may be unstable against one.", "The hull is built from a list of measured and predicted phases of these elements, in the same method. Most of those were relaxed by a learned potential and then loosely by DFT, which in a few left the potential's cell as it was.", "In our tests the cohesive energies of 22 transition metals missed by 0.4 eV per atom on average, and a compound carries its elements' errors in proportion.", "The relaxed crystal is itself among the listed phases, one from the Materials Project."], "values": {"formation_energy_eV_per_atom": -0.645, "energy_above_hull_meV_per_atom": 5, "cohesive_energy_eV_per_atom": 3.89, "band_gap_eV": 0.99, "gap_is_direct": false, "least_direct_gap_eV": 1.21, "density_g_per_cm3": 4.7, "volume_Å3_per_atom": 15.71, "magnetic_order": "none", "dimensions_of_bonding": 3, "is_polar": false, "nearest_neighbours_Å": {"Co–S": 2.26, "Zn–S": 2.32}, "neighbours": {"Zn": "4 S at 2.32 Å [ZnS₄ tetrahedron]", "Co": "6 S at 2.26 Å [CoS₆ octahedron, angles 83 to 97°]", "S": "3 Co at 2.26 Å and 1 Zn at 2.32 Å"}, "shortest_distances_of_other_pairs_Å": {"Co–Co": 3.39, "Zn–Co": 3.97}, "lowest_mixture_of_other_formulas": [{"formula": "Co3S4", "space_group": "Fd-3m", "share_of_atoms": 0.5, "formation_energy_eV_per_atom": -0.541, "structure_is_from": "the Materials Project"}, {"formula": "ZnS", "space_group": "F-43m", "share_of_atoms": 0.286, "formation_energy_eV_per_atom": -0.982, "structure_is_from": "the Materials Project"}, {"formula": "CoS2", "space_group": "Pa-3", "share_of_atoms": 0.214, "formation_energy_eV_per_atom": -0.46, "structure_is_from": "the Materials Project"}], "energy_above_that_mixture_meV_per_atom": 5}, "structure": {"origin_choice": 2, "cell": {"a": 9.582}, "sites": [["Zn", "8a", 0.125, 0.125, 0.125], ["Co", "16d", 0.5, 0.5, 0.5], ["S", "32e", 0.2647, 0.2647, 0.2647]], "relaxed_in": "r²SCAN", "before_relaxation": {"source": "a calculated one from the Materials Project", "space_group": "Fd-3m", "origin_choice": 2, "cell": {"a": 9.625}, "sites": [["Zn", "8a", 0.125, 0.125, 0.125], ["Co", "16d", 0.5, 0.5, 0.5], ["S", "32e", 0.2661, 0.2661, 0.2661]]}}, "notes_on_the_results": {"notes": ["Through its 4 S, Zn shares corners with 12 Co. Through its 6 S, Co shares edges with 6 Co, and corners with 6 Zn.", "The formation energy is relative to hcp Zn, ferromagnetic fcc Co (lower in r²SCAN than its usual form) and orthorhombic S₈.", "Learned potentials relaxed some other structures of this formula and put them higher, and DFT didn't calculate them. The nearest is in space group Imma, and is estimated to lie about 180 meV per atom higher.", "No lower state came from starting with parallel or opposed spins.", "The band gap is indirect, from a point near k = (0.33, 0.33, 0) to a point near k = (1, 0.11, 0.1). The least direct gap lies at a point near k = (1, 0.12, 0.11). Here k is in the reciprocal axes of the conventional cell.", "At its size, the gap in r²SCAN is typically 20 to 40% too narrow, by our tests, and can be under half the real one."]}, "run_times": {"relaxation_and_ground_state": ["r²SCAN single point, 6 runs (14 atoms): from 6 s (3×3×3 k-mesh, light settings) to 24 s (5×5×5 k-mesh, spin-polarised, light settings) on 4 vCPUs (AMD EPYC), summing to 79 s.", "r²SCAN single point, 2 runs (28 atoms, 64 k-points, spin-polarised, light settings): 14 to 19 s each on 16 vCPUs (AMD EPYC).", "r²SCAN relaxation (14 atoms, 4×4×4 k-mesh, 5 steps): 11 s on 4 vCPUs (AMD EPYC).", "r²SCAN single point with band energies, 4 runs (14 atoms, 4×4×4 k-mesh): from 10 s (bands at 10 k-points) to 16 s (bands at 21 k-points) on 4 vCPUs (AMD EPYC), summing to 51 s.", "Together these used 18 vCPU-minutes."]}}